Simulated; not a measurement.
{"formula": "SrCa2SnTe4", "space_group": "P2/m", "property": "surface energy and band edges", "of": {"face": "(0 0 1)", "termination": "half a plane of SrSn, with 2 Te at 1.92 Å beneath it as cut"}, "method": {"name": "r²SCAN+rVV10 on a slab, with HSE06 for the band edges that are marked so", "program": "dft", "known_error": "In our tests on ten faces, ionisation energies were on average 0.4 eV off in HSE06 and 0.8 in r²SCAN, and up to 1.1 and 1.7 too low (MgO), and seven faces' affinities 0.3 and 0.4 eV off on average, and up to 0.9 and 1.2; the surface energy is untested."}, "notes": ["The band edges are the crystal's own, and leave out the face's states in the gap.", "The cut leaves half of one plane on each side, and a face that ends in a whole plane can have very different values.", "The cut breaks 8.4 Sn–Te (3.23 Å) and 8.4 Sr–Te (3.28 Å) bonds per nm², for the two new faces together.", "The slab is bare and stoichiometric. A learned potential (PET-OMat) chose its cut and starting positions, from which r²SCAN+rVV10 relaxed it, with its middle held. A reconstruction may have been missed.", "The values leave out spin–orbit coupling.", "The remaining notes are on the crystal's structure and ground state.", "The gap in r²SCAN+rVV10 is typically 20 to 30% too narrow, by our tests."], "values": {"surface_energy_J_per_m2": 0.67, "ionisation_energy_eV": 3.3, "electron_affinity_eV": 1.34, "ionisation_energy_hse06_eV": 3.44, "electron_affinity_hse06_eV": 1.19, "gap_at_face_eV": 1.73, "empty_surface_states_below_conduction_bottom_eV": 0.23, "tensile_surface_stress_averaged_over_directions_N_per_m": 0.1, "outer_atoms_move_out_from_slab_middle_A": {"Sn": -0.51, "Sr": -0.35}}, "structure": {"cell": {"a": 7.885, "b": 4.548, "c": 7.912, "beta": 109.41}, "sites": [["Sr", "1a", 0, 0, 0], ["Ca", "1f", 0, 0.5, 0.5], ["Ca", "1g", 0.5, 0, 0.5], ["Sn", "1e", 0.5, 0.5, 0], ["Te", "2m", 0.2536, 0, 0.7444], ["Te", "2n", 0.2584, 0.5, 0.2593]], "relaxed_in": "r²SCAN+rVV10", "starting_structure": "a calculated one from the Alexandria database", "slab": {"atoms": 48, "thickness_A": 22.4, "surface_cell": {"a": 7.88, "b": 9.1, "gamma": 90.0}}}, "ground_state": {"method": "r²SCAN+rVV10", "program": "dft", "energy_above_hull_meV_per_atom": 35, "magnetic_order": "none"}, "run_times": {"this_property": ["The learned potential PET-OMat, first guess at the structure, which DFT may not use (8 atoms): 7 s on 4 vCPUs (Intel Xeon).", "The learned potential PET-OMat, screening and relaxations of candidate slabs, 3 runs (at most 128 atoms): from 34 s (1 face) to 3.0 min (14 faces) on 16 vCPUs (Intel Xeon), summing to 4.1 min.", "r²SCAN+rVV10 relaxation in a fixed cell, 6 runs (cell with vacuum): from 15 s (32 atoms, 4 k-points, 4 steps) to 1.7 min (48 atoms, 4 k-points, 5 steps) on 16 vCPUs, summing to 6.1 min.", "r²SCAN+rVV10 single point, 8 runs (cell with vacuum): from 20 s (32 atoms, 4 k-points) to 94 s (48 atoms, 9 k-points) on 16 vCPUs (Intel Xeon), summing to 5.2 min.", "r²SCAN+rVV10 single point, 5 runs: from 15 s (8 atoms, 60 k-points) to 47 s (16 atoms, 15 k-points, cell with vacuum) on 4 vCPUs (Intel Xeon), summing to 2.4 min.", "r²SCAN+rVV10 single point with band energies, 3 runs (cell with vacuum): from 85 s (24 atoms, 15 k-points, bands at 18 k-points) to 4.0 min (48 atoms, 9 k-points, bands at 14 k-points) on 16 vCPUs (Intel Xeon), summing to 8.5 min.", "r²SCAN+rVV10 single point with band energies (8 atoms, 45 k-points, bands at 1 k-point): 16 s on 4 vCPUs (Intel Xeon).", "HSE06 single point with band energies (8 atoms, 45 k-points, bands at 4 k-points): 28 s on 16 vCPUs (Intel Xeon).", "HSE06 single point, 3 runs (cell with vacuum): from 80 s (16 atoms, 6 k-points) to 2.0 min (32 atoms, 4 k-points) on 16 vCPUs (Intel Xeon), summing to 5.1 min.", "Together these used 8.1 vCPU-hours.", "These runs were for 3 cuts of its faces together."]}}